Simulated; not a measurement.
{"material": "amorphous SiO₂/largely crystalline HfO₂ with an oxide layer of 75% Ge and 25% Pa", "family": "dipole layers between amorphous silica and largely crystalline hafnia", "design": {"dopant": "Pa", "codopant": "Ge", "share": 75}, "added_cations_1e14_per_cm2": {"Ge": 5.44, "Pa": 1.81}, "method": "Learned potentials made this structure. NEP89 quenched the two films, and PET-MAD relaxed them, and then, with every mass set to 25 u, melted the middle of the stack at 5000 K, held it at 3200 K for 4.5 ps, cooled it to 1400 K in 9 ps and then to 100 K, and relaxed it. r²SCAN at 500 eV (PAW, Γ point, dipole correction) then relaxed it for up to 12 steps, towards 0.12 eV/Å. Atoms tagged 0 stayed where the potentials put them, and those tagged 2 moved as one body. The undoped stacks' and crystalline oxides' values were calculated beforehand in the DFT code, with the same PAW files. A threshold shift is the vacuum step of a blank, which is the same stack with a layer of HfO₂, less this stack's.", "check_against_measurements": "This method missed its check: for six elements, differences between mean shifts were 0.32 V off, where 0.25 was allowed and predicting no change gives 0.44. That supports a large change's direction, and not its size. The other quantities are unchecked. No measured shift was compared for Ge. No measured shift was compared for Pa.", "limits": "There is no silicon channel, gate metal or fixed charge, and the layer was put at the interface by hand. The potentials have no explicit long-range electrostatics. PET-MAD's energies favour large dipoles more than r²SCAN's do, so it probably exaggerates differences between layers. The slab's free faces can set its gap. The melt's height is fixed by an assumed volume for each oxide, which the added thickness mostly repeats.", "note": "This is one small glass. Its step scatters from glass to glass by 0.6 to 1.2 V, depending on the layer, so only the mean of many is a prediction. A state's shares are as the DFT code divides it among the atoms, and another division would give other shares.", "zero_of_the_shifts": "The blank only adds HfO₂ to HfO₂, which should shift nothing, yet its vacuum step lies 0.26 ± 0.05 V from that of the stack with no layer, for an unknown cause. So the zero of these shifts is unsure by about that much, and those from the blank were mostly more negative than the measured ones. This layer's mean shift is negative from the blank and positive from the stack with no layer, so the calculation doesn't show which way it moves a threshold.", "threshold_shift_of_all_cells_V": {"mean": -0.126, "standard_error": 0.066, "cells": 125, "mean_from_the_stack_with_no_layer": 0.135}, "r2SCAN": {"vacuum_step_hafnia_less_silica_eV": -1.236, "slab_gap_eV": 3.0, "highest_filled_state_shares": {"Si": 0.05, "O": 0.94, "Hf": 0.01, "Ge": 0.0, "Pa": 0.0}, "lowest_empty_state_shares": {"Si": 0.0, "O": 0.13, "Hf": 0.01, "Ge": 0.0, "Pa": 0.86}, "threshold_shift_V": -0.906, "largest_force_left_eV_per_angstrom": 0.055, "dopants": {"Ge": {"effective_coordination_number": 4.21, "oxygen_bond_angstrom": 1.787, "share_of_its_oxygens_on_Si": 0.26, "share_of_its_oxygens_on_Hf": 0.61}, "Pa": {"effective_coordination_number": 5.27, "oxygen_bond_angstrom": 2.188, "share_of_its_oxygens_on_Si": 0.08, "share_of_its_oxygens_on_Hf": 0.85}}, "Si_O_Si_bridges": 41, "oxygens_on_one_Si": 13, "O_O_bonds": 0}, "structure_from_the_learned_potentials": {"cell_angstrom": [10.5, 10.5, 30.0], "elements": "Si Si O O O Si O Si Si O O Si O O Si O O O O O O Si O O Si Si Si Si O O O Si O O O O Si O Si O O O O O Si O O O Si O O Si O Si O O Si O O O Si O Si O O O O O Si O Si O Hf O Hf O O O O O O O O O Hf Hf Hf Hf O O O O O O O Hf Hf Hf O O O O O Hf Hf O O O O Hf O Hf O O O Hf O Hf Hf O Hf O O Hf O O O O Hf Hf Hf O Hf O O O O O Hf O Hf O O O O O Ge Ge O Ge O Ge O Pa O O O Pa O O Ge O O O O Ge O O O", "tags": "1101001110111000010010110100001001100010000000110111110001011111001110111111111111212121212221121122212222212222121221221212122121211121211112221111111111111111111111111", "positions_angstrom": [[9.472, 3.738, 12.7], [5.7, 7.497, 9.793], [6.332, 1.3, 5.499], [8.314, 2.974, 13.552], [5.314, 8.679, 8.706], [4.929, 1.329, 6.352], [4.815, 1.263, 12.312], [7.4, 4.283, 10.668], [0.062, 0.17, 14.423], [9.841, 3.925, 7.226], [7.853, 4.808, 15.568], [5.872, 0.048, 12.643], [10.491, 2.778, 11.848], [1.359, 10.039, 5.745], [8.41, 9.022, 7.693], [3.289, 8.158, 5.926], [5.456, 6.79, 6.722], [5.946, 4.154, 11.071], [3.045, 9.826, 7.938], [9.927, 9.384, 7.264], [4.48, 6.606, 10.31], [8.284, 3.799, 7.687], [2.542, 2.22, 10.957], [6.539, 0.335, 14.087], [10.483, 0.13, 6.39], [1.044, 9.992, 11.593], [7.74, 1.018, 6.273], [6.879, 6.454, 7.416], [4.402, 2.863, 6.432], [0.426, 1.409, 7.26], [0.546, 0.598, 10.51], [3.821, 6.833, 6.705], [3.861, 0.31, 5.662], [2.54, 7.401, 12.618], [5.905, 6.661, 15.869], [8.003, 7.577, 7.088], [0.567, 2.962, 7.652], [3.082, 6.84, 8.183], [0.91, 2.187, 10.646], [7.867, 2.301, 7.26], [8.279, 9.181, 9.285], [9.19, 0.723, 5.519], [6.716, 6.516, 9.036], [3.444, 5.372, 6.078], [4.472, 10.071, 8.712], [1.948, 3.514, 7.078], [4.899, 6.34, 13.264], [4.135, 0.128, 10.159], [2.856, 9.693, 6.308], [0.12, 6.427, 11.909], [8.652, 4.612, 11.598], [3.392, 5.825, 9.39], [6.578, 8.021, 10.997], [7.457, 10.056, 15.176], [8.104, 3.951, 9.279], [0.556, 2.949, 9.27], [3.469, 4.04, 7.028], [1.151, 8.558, 10.841], [7.447, 10.14, 7.055], [4.972, 9.191, 12.653], [7.418, 3.346, 14.886], [2.504, 10.437, 12.162], [1.52, 7.057, 11.41], [5.86, 3.515, 14.506], [3.98, 4.497, 8.533], [5.157, 0.792, 7.886], [2.083, 5.911, 10.361], [7.066, 10.437, 11.494], [3.505, 0.964, 11.398], [7.414, 4.981, 6.992], [7.782, 9.096, 10.864], [8.952, 8.544, 11.811], [7.88, 1.675, 20.349], [9.685, 5.714, 19.218], [9.28, 9.29, 19.346], [9.681, 10.055, 17.573], [9.606, 7.735, 20.823], [7.579, 8.537, 14.688], [7.419, 5.102, 18.354], [0.599, 8.222, 18.86], [3.73, 8.336, 14.976], [0.7, 1.941, 18.366], [2.471, 9.562, 24.493], [5.815, 5.215, 20.761], [2.469, 2.878, 22.967], [4.091, 1.506, 20.321], [5.969, 8.127, 22.973], [1.072, 3.541, 14.984], [4.219, 6.724, 22.487], [0.952, 9.726, 15.382], [9.471, 9.558, 24.498], [7.719, 9.246, 22.68], [2.469, 1.502, 24.44], [5.968, 2.301, 20.748], [7.428, 10.357, 19.672], [4.221, 0.213, 24.065], [2.473, 5.314, 17.726], [9.24, 1.577, 17.008], [2.47, 6.752, 24.442], [0.72, 9.245, 22.677], [0.722, 6.725, 22.486], [10.015, 3.385, 16.474], [0.719, 3.996, 22.674], [5.97, 2.879, 22.967], [7.721, 0.211, 24.066], [2.467, 4.31, 24.494], [7.718, 6.726, 22.487], [1.838, 5.725, 19.713], [4.218, 1.474, 22.483], [7.72, 5.462, 24.066], [0.722, 1.474, 22.482], [9.47, 2.878, 22.967], [3.72, 2.435, 18.614], [5.971, 4.307, 24.496], [8.347, 2.279, 18.54], [4.219, 5.462, 24.068], [7.721, 1.474, 22.483], [4.224, 6.51, 20.387], [0.72, 5.461, 24.065], [9.47, 6.749, 24.44], [0.726, 1.692, 20.4], [4.22, 3.996, 22.679], [2.236, 0.276, 20.083], [9.47, 8.128, 22.971], [9.737, 0.308, 20.506], [4.223, 9.248, 22.676], [9.47, 1.498, 24.436], [9.516, 2.846, 20.889], [2.471, 8.128, 22.97], [2.883, 9.27, 18.854], [0.721, 0.213, 24.063], [4.177, 5.748, 18.572], [6.265, 9.299, 18.441], [4.656, 10.261, 19.39], [5.969, 9.556, 24.501], [5.791, 7.782, 20.506], [9.47, 4.308, 24.494], [2.452, 2.708, 20.912], [4.412, 4.776, 14.321], [7.645, 2.199, 15.975], [9.11, 5.027, 17.243], [5.971, 1.496, 24.434], [7.72, 3.996, 22.677], [5.967, 6.747, 24.442], [2.445, 7.527, 17.251], [10.365, 4.523, 13.781], [0.431, 6.76, 19.981], [4.259, 7.342, 16.329], [0.094, 10.158, 12.911], [7.525, 6.793, 15.174], [2.861, 8.056, 20.556], [2.358, 1.857, 17.696], [2.579, 0.167, 17.354], [0.394, 7.974, 16.326], [8.822, 6.927, 16.455], [3.578, 5.68, 15.961], [6.903, 10.092, 16.708], [7.5, 6.087, 20.111], [7.762, 7.972, 18.77], [8.055, 6.35, 13.518], [9.423, 7.241, 12.901], [2.266, 3.4, 16.742], [2.732, 3.891, 13.958], [10.39, 7.617, 14.334], [0.617, 1.664, 14.682], [4.076, 7.868, 13.314], [0.624, 5.741, 16.772], [9.026, 0.184, 15.065], [4.626, 8.336, 17.759]]}, "structure_after_r2SCAN": {"cell_angstrom": [10.5, 10.5, 30.0], "elements": "Si Si O O O Si O Si Si O O Si O O Si O O O O O O Si O O Si Si Si Si O O O Si O O O O Si O Si O O O O O Si O O O Si O O Si O Si O O Si O O O Si O Si O O O O O Si O Si O Hf O Hf O O O O O O O O O Hf Hf Hf Hf O O O O O O O Hf Hf Hf O O O O O Hf Hf O O O O Hf O Hf O O O Hf O Hf Hf O Hf O O Hf O O O O Hf Hf Hf O Hf O O O O O Hf O Hf O O O O O Ge Ge O Ge O Ge O Pa O O O Pa O O Ge O O O O Ge O O O", "tags": "1101001110111000010010110100001001100010000000110111110001011111001110111111111111212121212221121122212222212222121221221212122121211121211112221111111111111111111111111", "positions_angstrom": [[9.763, 3.657, 12.68], [5.725, 7.51, 9.792], [6.332, 1.3, 5.499], [8.582, 2.894, 13.481], [5.314, 8.679, 8.706], [4.929, 1.329, 6.352], [4.966, 1.227, 12.343], [7.614, 4.225, 10.767], [0.274, -0.054, 14.336], [9.841, 3.925, 7.226], [8.216, 4.632, 15.566], [5.996, -0.02, 12.682], [10.764, 2.652, 11.872], [1.359, 10.039, 5.745], [8.41, 9.022, 7.693], [3.289, 8.158, 5.926], [5.456, 6.79, 6.722], [6.217, 4.127, 11.355], [3.045, 9.826, 7.938], [9.927, 9.384, 7.264], [4.511, 6.606, 10.302], [8.284, 3.799, 7.687], [2.722, 2.214, 10.856], [6.704, 0.151, 14.133], [10.483, 0.13, 6.39], [1.225, 9.966, 11.516], [7.74, 1.018, 6.273], [6.879, 6.454, 7.416], [4.402, 2.863, 6.432], [0.426, 1.409, 7.26], [0.755, 0.549, 10.401], [3.821, 6.833, 6.705], [3.861, 0.31, 5.662], [2.694, 7.349, 12.652], [6.147, 6.303, 15.755], [8.003, 7.577, 7.088], [0.567, 2.962, 7.652], [3.082, 6.84, 8.183], [1.087, 2.144, 10.574], [7.867, 2.301, 7.26], [8.279, 9.181, 9.285], [9.19, 0.723, 5.519], [6.716, 6.516, 9.036], [3.444, 5.372, 6.078], [4.472, 10.071, 8.712], [1.948, 3.514, 7.078], [5.086, 6.229, 13.131], [4.22, 0.086, 10.183], [2.856, 9.693, 6.308], [0.275, 6.408, 11.929], [8.989, 4.508, 11.526], [3.427, 5.825, 9.382], [6.622, 7.996, 10.998], [7.657, 9.82, 15.169], [8.104, 3.951, 9.279], [0.556, 2.949, 9.27], [3.469, 4.04, 7.028], [1.371, 8.515, 10.815], [7.447, 10.14, 7.055], [5.041, 9.168, 12.588], [7.74, 3.203, 14.86], [2.612, 10.496, 12.182], [1.675, 7.02, 11.437], [6.176, 3.37, 14.538], [3.98, 4.497, 8.533], [5.157, 0.792, 7.886], [2.157, 5.846, 10.384], [7.189, 10.393, 11.535], [3.656, 0.973, 11.411], [7.414, 4.981, 6.992], [7.842, 9.048, 10.87], [9.025, 8.436, 11.764], [8.344, 1.469, 20.233], [10.147, 5.503, 19.208], [9.724, 9.101, 19.263], [10.166, 9.759, 17.434], [10.047, 7.575, 20.733], [7.653, 8.301, 14.657], [7.865, 4.865, 18.373], [1.029, 8.015, 18.781], [4.141, 8.234, 14.935], [1.151, 1.711, 18.239], [2.945, 9.378, 24.375], [6.243, 5.044, 20.639], [2.942, 2.694, 22.85], [4.553, 1.338, 20.198], [6.442, 7.943, 22.855], [1.406, 3.316, 14.891], [4.693, 6.54, 22.369], [1.31, 9.556, 15.204], [9.944, 9.374, 24.38], [8.192, 9.062, 22.563], [2.942, 1.318, 24.322], [6.433, 2.11, 20.629], [7.879, 10.124, 19.626], [4.695, 0.029, 23.947], [2.84, 5.162, 17.582], [9.691, 1.373, 16.839], [2.943, 6.568, 24.325], [1.193, 9.062, 22.56], [1.196, 6.541, 22.368], [10.419, 3.258, 16.466], [1.193, 3.812, 22.557], [6.443, 2.695, 22.85], [8.194, 0.028, 23.948], [2.941, 4.127, 24.376], [8.191, 6.542, 22.369], [2.302, 5.548, 19.611], [4.692, 1.291, 22.366], [8.193, 5.278, 23.948], [1.195, 1.29, 22.364], [9.943, 2.694, 22.849], [4.181, 2.232, 18.471], [6.444, 4.123, 24.379], [8.814, 1.976, 18.408], [4.693, 5.278, 23.95], [8.194, 1.29, 22.365], [4.625, 6.269, 20.237], [1.194, 5.278, 23.947], [9.944, 6.565, 24.322], [1.191, 1.509, 20.277], [4.693, 3.812, 22.562], [2.681, 0.098, 19.959], [9.943, 7.944, 22.854], [10.198, 0.126, 20.391], [4.696, 9.064, 22.558], [9.943, 1.314, 24.318], [9.974, 2.653, 20.769], [2.944, 7.944, 22.852], [3.308, 9.087, 18.726], [1.194, 0.029, 23.946], [4.572, 5.589, 18.377], [6.655, 9.028, 18.483], [5.081, 10.061, 19.332], [6.442, 9.372, 24.384], [6.207, 7.571, 20.278], [9.944, 4.125, 24.377], [2.918, 2.535, 20.785], [4.734, 4.607, 14.164], [8.088, 2.004, 15.859], [9.519, 4.887, 17.207], [6.444, 1.312, 24.317], [8.194, 3.812, 22.56], [6.44, 6.563, 24.325], [2.821, 7.388, 17.139], [10.696, 4.389, 13.771], [0.896, 6.577, 19.925], [4.577, 7.149, 16.239], [0.214, 10.072, 12.788], [7.793, 6.564, 15.166], [3.304, 7.854, 20.448], [2.809, 1.67, 17.565], [3.019, -0.025, 17.226], [0.691, 7.885, 16.265], [9.133, 6.784, 16.4], [3.802, 5.526, 15.757], [7.265, 9.877, 16.739], [7.948, 5.946, 20.054], [8.241, 7.741, 18.716], [8.292, 6.153, 13.491], [9.553, 7.192, 12.887], [2.64, 3.231, 16.631], [3.069, 3.625, 13.874], [10.496, 7.614, 14.314], [0.718, 1.463, 14.736], [4.292, 7.759, 13.261], [0.958, 5.674, 16.744], [9.266, -0.157, 15.013], [5.039, 8.159, 17.638]]}, "run_times": ["melt and quench of 2 cells with the learned potential PET-MAD, 64 runs (169 atoms): 3,075 to 6,263 s each on 4 vCPUs (AMD EPYC, Intel Xeon).", "r²SCAN relaxation, 128 runs (169 atoms): 196 to 2,552 s each on 16 vCPUs (AMD EPYC, Intel Xeon).", "HSE06 single point, 4 runs (169 atoms): 433 to 587 s each on 16 vCPUs (AMD EPYC)."]}